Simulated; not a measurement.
{"formula": "MgFeSnF6", "space_group": "C2", "property": "lattice thermal conductivity", "of": {"temperature_K": 300}, "method": {"name": "harmonic phonons by finite displacements in r²SCAN+U", "program": "Our DFT code for the forces and phonopy 4.13 for the interpolation, with our own scripts for the force constants and sums", "known_error": "In our tests of r²SCAN, 11 of 136 crystals with a measured structure had an imaginary mode, and in 7 crystals whose lowest mode was at 20i to 73i cm⁻¹, VASP's lay within 9 cm⁻¹ of it."}, "notes": ["Wavevectors q are in the reciprocal axes of the conventional cell.", "The values leave out spin–orbit coupling.", "The remaining notes are on the crystal's structure and ground state.", "In our tests on five chlorides and bromides, the gap in r²SCAN with a U was up to 1.5 eV too narrow. We have tested no fluoride, whose gap may be several eV too narrow.", "r²SCAN+U can choose the wrong magnetic order, or give one to a crystal that really has none."], "caution": "The crystal's structure or ground state is in some doubt; see the notes after the results.", "values": {"conductivity_W_per_m_K": null}, "structure": {"cell": {"a": 5.291, "b": 9.518, "c": 5.058, "beta": 90.66}, "sites": [["Mg", "2a", 0, 0, 0], ["Fe", "2a", 0, 0.6723, 0], ["Sn", "2b", 0, 0.3463, 0.5], ["F", "4c", 0.1392, 0.8454, 0.7853], ["F", "4c", 0.1816, 0.1454, 0.798], ["F", "4c", 0.1842, 0.5092, 0.7716]], "relaxed_in": "r²SCAN+U (U = 2.5 eV on Fe)", "starting_structure": "a calculated one from the Alexandria database"}, "ground_state": {"method": "r²SCAN+U", "program": "our DFT code", "energy_above_hull_meV_per_atom": 69, "magnetic_order": "ferromagnetic", "kind_of_order_is_decided_in_this_method": false}, "notes_on_the_results": {"notes": ["No conductivity was calculated, since the Boltzmann equation needs every phonon to be real.", "There are imaginary modes at 1 of the 6 wavevectors that were calculated. The lowest calculated mode is 15i cm⁻¹ at q = (1/2, 1/2, 1/2). It has 45% of its kinetic energy on F, 30% on Sn and 17% on Fe. F moves furthest. So the crystal would probably distort at 0 K, unless zero-point motion prevents it. Heat can make such a structure stable, which harmonic phonons can't show.", "The remaining notes are on the crystal's structure and ground state.", "The magnetic order is undecided, since the lowest states are too close to rank with confidence.", "The gap depends on the order: in r²SCAN+U and on the same k-points, another state, with opposed spins and no net moment, has a gap that is 0.09 eV wider."]}, "run_times": {"this_property": ["Our DFT code, r²SCAN+U single point, 33 runs (9 atoms, 128 k-points, spin-polarised): 27 to 51 s each on 4 vCPUs (AMD EPYC), summing to 22 min.", "Our DFT code, r²SCAN+U single point, 98 runs (18 atoms, 64 k-points, spin-polarised): 14 to 44 s each on 16 vCPUs (AMD EPYC), summing to 42 min.", "Our DFT code, PBEsol+U single point, 4 runs (9 atoms, spin-polarised): from 8 s (45 k-points, light settings) to 15 s (81 k-points) on 4 vCPUs (AMD EPYC), summing to 44 s.", "Our DFT code, PBEsol+U search for the lowest filling of the orbitals, 2 runs (9 atoms, 3×3×3 k-mesh, spin-polarised, light settings): 7 to 19 s each on 4 vCPUs (AMD EPYC).", "Our DFT code, PBEsol+U relaxation (9 atoms, 81 k-points, spin-polarised, 9 steps): 38 s on 4 vCPUs (AMD EPYC).", "Our DFT code, PBEsol+U relaxation (9 atoms, 300 k-points, spin-polarised, 2 steps): 14 s on 16 vCPUs (AMD EPYC).", "Our DFT code, PBEsol+U single point with band energies (9 atoms, 300 k-points, bands at 153 k-points, spin-polarised): 18 s on 16 vCPUs (AMD EPYC).", "Our DFT code, PBEsol+U single point with band energies (9 atoms, 300 k-points, bands at 21 k-points, spin-polarised): 30 s on 4 vCPUs (AMD EPYC).", "Our DFT code, PBEsol+U DFPT permittivity and Born charges with their ground state (9 atoms, 81 k-points, 160-point k-mesh for the field's response in a reduced basis, 432-point k-mesh for the sum of the electric susceptibility, spin-polarised): 1.9 min on 16 vCPUs (AMD EPYC).", "phonopy, phonon spectrum and thermal properties from given force constants (9 atoms): 5 s on 4 vCPUs (AMD EPYC).", "phonopy, phonon density of states from given force constants (9 atoms): 3 s on 4 vCPUs (AMD EPYC).", "Together these used 14 vCPU-hours."]}}